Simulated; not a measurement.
{"formula": "Sr2FeH6", "space_group": "Fm-3m", "property": "lattice thermal conductivity", "of": {"temperature_K": 600}, "method": {"name": "the phonons' Boltzmann equation with three-phonon, four-phonon and isotope scattering, and wave-like tunnelling between branches, on forces from r²SCAN", "program": "The DFT code, phono3py 4.13 and FourPhonon 1.3, with our own scripts for the force constants", "known_error": "In our tests near 300 K, some in PBEsol, crystals that were too anharmonic for this method or had imaginary modes came out at 0.3 to 4 times the measured value."}, "notes": ["The crystal is taken as perfectly ordered, and any mixing of its elements on one kind of site, as in a solid solution, would usually lower the conductivity, and greatly if their masses differ widely.", "Wavevectors q are in the reciprocal axes of the conventional cell.", "The remaining notes are on the crystal's structure and ground state.", "The gap in r²SCAN is typically 20 to 30% too narrow, by our tests."], "caution": "Some of these results are doubtful; see the notes after them.", "values": {"conductivity_W_per_m_K": null}, "structure": {"cell": {"a": 7.403}, "sites": [["Sr", "8c", 0.25, 0.25, 0.25], ["Fe", "4a", 0, 0, 0], ["H", "24e", 0.218, 0, 0]], "relaxed_in": "r²SCAN", "starting_structure": "a calculated one from the Materials Project"}, "ground_state": {"method": "r²SCAN", "program": "dft", "energy_above_hull_meV_per_atom": 0, "magnetic_order": "none"}, "notes_on_the_results": {"notes": ["The conductivity isn't settled, since the calculation gives its phonons a mean width of 11.0% of their frequencies, which is too wide for the method, whose limit is 8%. That width may be the method's error, since the crystal has stiff bonds, with phonons up to 1664 cm⁻¹, and where such bonds swing, as in a molecular ion, this method can overstate four-phonon scattering. Without four-phonon scattering, whose calculated rates are unsure once they are so high, the mean width would be 5.0%. The fitted force constants give no imaginary phonon.", "The solution itself came to 7.04 W/(m K), as a mean over directions. That and the figures below may be far off, and count as no values. In our tests, crystals that were too anharmonic mostly came out at 0.4 to 0.9 times their measured conductivities, but CuI at 4 times. The force constants were fitted to the forces in 56 randomly displaced supercells, with Born charges found by perturbation theory with r²SCAN.", "The heat capacity is 2.67 MJ/(m³ K). In displacements as large as classical thermal motion's, the cubic forces are 25% of the harmonic ones. The strongest bonds set that figure, which says little of a loosely held atom. Over all the modes, most of which carry little heat, the phonons' widths are on average 11.0% of their frequencies, and would be 5.0% without four-phonon scattering. Four-phonon collisions make 17% of the scattering of those that carry the heat.", "Half of the heat is carried by phonons below 84 cm⁻¹, and nine tenths below 146, in a spectrum that reaches 1664 and whose widest gap runs from 977 to 1475. Half is carried by free paths of over 28 nm, in modes that hold 1.6% of the heat capacity. Half is carried by phonons that are faster than 3.1 km/s, and half by those that live longer than 7.7 ps. These medians follow whichever modes still carry the heat, so more scattering can raise them.", "By frequency, 18% of the heat is carried below 40 cm⁻¹, and from there, in steps of 20 cm⁻¹, the shares are 15, 16, 14, 12, 11, 9 and 2%, with 3% above 180. By branch, counted from the lowest at each wavevector, the first 6 carry 17, 29, 29, 11, 5 and 5%, and the other 21 together 3%.", "These are the 8 modes with the largest shares of the heat on this mesh of 1,331 wavevectors, each with its number of equivalent wavevectors, its frequency, speed and lifetime, and their joint share: branch 2 at q = (1/11, 1/11, 1/11), ×8, 23 cm⁻¹, 3.2 km/s, 83 ps, 5.7%; branch 1 at q = (1/11, 1/11, 1/11), ×8, 23 cm⁻¹, 3.2 km/s, 83 ps, 5.7%; branch 3 at q = (3/11, 1/11, 1/11), ×24, 70 cm⁻¹, 5.0 km/s, 11 ps, 3.7%; branch 3 at q = (2/11, 0, 0), ×6, 45 cm⁻¹, 5.4 km/s, 25 ps, 3.2%; branch 2 at q = (3/11, 3/11, 1/11), ×24, 60 cm⁻¹, 3.2 km/s, 24 ps, 3.0%; branch 3 at q = (5/11, 1/11, 1/11), ×24, 109 cm⁻¹, 4.6 km/s, 9.1 ps, 2.4%; branch 2 at q = (5/11, 3/11, 1/11), ×48, 77 cm⁻¹, 3.0 km/s, 9.7 ps, 2.2%; branch 3 at q = (1/11, 1/11, 1/11), ×8, 36 cm⁻¹, 4.9 km/s, 13 ps, 2.1%. The modes nearest Γ also stand for the longer waves that the mesh misses, so their shares, and those of the lowest frequencies, depend on the mesh. The four-phonon rates are sampled at random, so the lifetime and share of a mode that is scattered mostly that way can be far off.", "It would be 24% higher without four-phonon scattering, 1% higher with one isotope of each element, and 1% lower by relaxation times, which treat every collision as resisting the flow. Tunnelling between modes gives 4% of it, or 0.31 W/(m K), which is left out of the shares of the heat above. Our own correction for the longest sound waves, which phono3py's mesh samples poorly, gives 9% of the conductivity. In grains of 100 nm, whose walls scatter every phonon, it is 5.04 W/(m K), or 72% as much. That includes 0.31 W/(m K) of tunnelling, which was calculated again with the walls' scattering added to the modes' widths. Of the heat in those grains, tunnelling aside, half is carried below 94 cm⁻¹ and nine tenths below 158, and the lowest three branches carry 69%. Tunnelling isn't calculated again for the mean values without four-phonon scattering and with one isotope of each element, but is held at 0.31 W/(m K).", "By the fitted force constants, the lowest optical mode at Γ is 143 cm⁻¹, with 100% of its kinetic energy on Sr; and the lowest mode of the waves that double the cell, at X, is 90 cm⁻¹, moving the atoms mostly across the wavevector, with 100% of its kinetic energy on Sr. A mode can be low because its atoms are heavy, so these shares needn't show which atom is held most loosely.", "At 600 K its phonons are strongly damped. Heat then also shifts their frequencies, which is left out, and can change the value by a third or more. The widths and the four-phonon share may be too high, and the conductivity too low, since the crystal has stiff bonds, with phonons up to 1664 cm⁻¹, and where such bonds swing, as in a molecular ion, this method can overstate four-phonon scattering. Hydrogen's zero-point motion is large, and its effect on the force constants is left out. In our test, r²SCAN gave LiH 1.5 times its measured conductivity, and NaH 3 times a pressed pellet's.", "A separate calculation of its harmonic spectrum, by frozen waves, found no imaginary mode at its own wavevectors."]}, "run_times": {"this_property": ["Drawing of randomly displaced supercells: 1 s on 4 vCPUs (AMD EPYC).", "r²SCAN single point, 36 runs: from 11 s (27 atoms, 24 k-points) to 22 s (45 atoms, 12 k-points) on 4 vCPUs (AMD EPYC), summing to 10 min.", "r²SCAN single point, 24 runs: from 5 s (36 atoms, 24 k-points) to 10 s (45 atoms, 16 k-points) on 16 vCPUs (AMD EPYC), summing to 3.3 min.", "r²SCAN DFPT permittivity and Born charges with their ground state (9 atoms, 5×5×5 k-mesh, further k-points of its own for the field's response): 12 s on 4 vCPUs (AMD EPYC).", "phono3py and FourPhonon, phonon Boltzmann transport with three-phonon scattering and randomly sampled four-phonon processes, after a fit of force constants to given forces (9 atoms, 1,331 three-phonon q-points): 1.7 min on 16 vCPUs (AMD EPYC).", "Together these used 2.1 vCPU-hours."]}}